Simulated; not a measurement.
{"formula": "Pt3GaO8", "space_group": "R-3m", "property": "magnetic ordering temperature, exchange couplings and magnons", "method": {"name": "r²SCAN linear response, with a classical Monte Carlo", "program": "The DFT code and UppASD 6.0.2", "known_error": "Our tests had too few crystals with such spins to give its error, but a weak ferromagnet's temperature can be over ten times too high."}, "notes": ["These values belong to the calculated collinear order, which may well not be the real one, and another order would have others.", "The spins are turned slightly, with all the electrons free to relax, and the energy is mapped on E = −Σ J e·e over pairs of unit vectors, so a positive J favours parallel spins.", "The response is on a k-mesh of 648 points, with 132 empty bands and a smearing of 0.1 eV.", "The Curie–Weiss temperature is much rougher than an ordering temperature, and can have the wrong sign where couplings compete.", "An element's sites are numbered as they come in the structure.", "The values leave out spin–orbit coupling.", "The remaining notes are on the crystal's structure and ground state.", "Without a U, r²SCAN+rVV10 can turn an insulating oxide or halide with moments into a metal.", "r²SCAN+rVV10 can give a metal moments that are too large, or that the real one lacks, and can choose the wrong order."], "caution": "Some of these results are doubtful; see the notes after them.", "structure": {"cell": {"a": 6.154, "c": 12.693}, "sites": [["Pt", "9d", 0.5, 0, 0.5], ["Ga", "3b", 0, 0, 0.5], ["O", "6c", 0, 0, 0.2421], ["O", "18h", 0.166, 0.834, 0.0934]], "relaxed_in": "r²SCAN+rVV10", "starting_structure": "a calculated one from the Alexandria database"}, "values": {"curie_temperature_K": null}, "ground_state": {"method": "r²SCAN+rVV10", "program": "dft", "energy_above_hull_meV_per_atom": 134, "magnetic_order": "ferromagnetic", "kind_of_order_is_decided_in_this_method": false}, "notes_on_the_results": {"notes": ["None of the figures below is given as a value, since its spins lie on molecules or small clusters, whose atoms turn together, and the model takes each atom for a spin of its own.", "An oxide or a halide without a gap is often a false metal, whose couplings can be far from the real crystal's.", "In this calculation it is a metal. Its spins are Pt 0.16 and O2 0.09 μB, with what they induce around them.", "The chief couplings in meV, each with the first atom's number of such neighbours: Pt–O2 +2.23 (4 at 2.00 Å), +0.62 (6 at 3.67 Å), +0.22 (4 at 4.79 Å), −0.03 (4 at 4.79 Å); O2–O2 +0.01 (2 at 2.58 Å), +0.22 (2 at 2.96 Å), +0.41 (2 at 3.07 Å), +0.24 (2 at 3.09 Å), +0.29 (4 at 5.33 Å); Pt–Pt +1.36 (4 at 3.08 Å). They are chosen by strength, number and nearness, and the strongest left out is Pt–O2 +0.35 (4 at 7.17 Å), +0.05 (2 at 7.17 Å).", "All of one atom's couplings add up to: Pt +23.4, O2 +12.8 meV. The model fades them out between 7 and 14 Å, and each sum is of the faded ones, though the chief couplings are given whole.", "In the model this order is stable against every small turn, so no spiral, canting or other order lies lower.", "In a classical Monte Carlo (UppASD) it orders at 56 K, against 68 K in mean field. Moments this small change their size as they turn, which the model leaves out, so the temperatures may be wrong by a factor of two or more. The Curie–Weiss temperature is +67 K.", "Magnons, by UppASD's linear spin-wave theory without anisotropy: their band is 397 meV wide, and the stiffness D of ħω = Dq² is 631 meV Å², the geometric mean of three principal values that run from 240 to 1000. That is an exchange stiffness A of 1.8 pJ/m. The higher magnons would be broadened by the electrons' spin flips. The model holds these small moments at a fixed size, so its magnons may be far off.", "The remaining notes are on the crystal's structure and ground state.", "The crystal's relaxation began in space group C2/m with 12 atoms in the primitive cell, and ended within 0.03 Å of the higher symmetry of space group R-3m.", "The ground state's Fermi level lies about 0.2 eV below a gap of about 2.0 eV, with 1 hole between them for every 12 atoms."]}, "run_times": {"this_property": ["r²SCAN single point (12 atoms, 5×5×5 k-mesh, spin-polarised, light settings): 13 s on 4 vCPUs (AMD EPYC).", "r²SCAN single point with exchange couplings (12 atoms, 648 k-points, spin-polarised): 1.7 h on 16 vCPUs (AMD EPYC).", "UppASD, classical Heisenberg Monte Carlo temperature scan with the model's ground state and spin waves (9 spins and 3,342 couplings per cell, supercells of some thousands of spins): 46 s on 16 vCPUs (AMD EPYC).", "Together these used 28 vCPU-hours."]}}